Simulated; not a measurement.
{"formula": "TiC", "space_group": "Fm-3m", "property": "relaxed structure and ground state", "method": {"name": "PBEsol", "program": "VASP 6.6.1", "in_general": "The crystal is relaxed with density functional theory in VASP, a plane-wave PAW code, using PBEsol, a GGA functional, with spin. DFT starts from a learned potential's guess (PET-MAD or PET-OMat) where that lies near the starting structure, and from the starting structure too where the guess goes far. A few collinear magnetic orders are tried wherever a moment survives, and the relaxation keeps the starting symmetry unless such an order lowers it. All this is at 0 K, for perfectly ordered crystals, without zero-point energy, spin–orbit coupling, a Hubbard U or long-range dispersion forces. VASP gives the energies, forces and stresses, and our own optimiser moves the atoms and the cell, with the stress corrected for the finite cutoff."}, "values": {"volume_Å3_per_atom": 9.89, "density_g_per_cm3": 5.03, "formation_energy_eV_per_atom": -0.91, "band_gap_eV": 0.0, "magnetic_order": "none"}, "structure": {"cell": {"a": 4.294}, "sites": [["Ti", "4a", 0, 0, 0], ["C", "4b", 0.5, 0.5, 0.5]], "relaxed_in": "PBEsol", "starting_structure": "a measured one from the Crystallography Open Database", "before_relaxation": {"space_group": "Fm-3m", "cell": {"a": 4.328}, "sites": [["Ti", "4a", 0, 0, 0], ["C", "4b", 0.5, 0.5, 0.5]]}}, "measured": ["Measured at an unlisted temperature: a = 4.328 Å (Acta Chemica Scandinavica A 32, 89, 1978; COD 9012564). The relaxed volume is 2.3% smaller."], "notes_on_the_results": {"notes": ["Relaxed TiC: space group Fm-3m, 2 atoms in the primitive cell, 9.89 Å³ per atom, 5.03 g/cm³", "Neighbours: Ti has 6 C at 2.15 Å and 12 Ti at 3.04 Å [TiC₆ octahedron]. C has 6 Ti at 2.15 Å.", "Formation energy: −0.910 eV per atom, from ω-Ti (space group P6/mmm; PBEsol puts this form 14 meV per atom lower than hcp Ti) and graphite (space group P6_3/mmc).", "Magnetism: no moments. No lower state came from starting with parallel spins.", "Band gap (PBEsol): none, so it is a metal. Its electrons could fill whole bands, but these overlap the next by at least 1.07 eV. The density of states at the Fermi level, averaged over about 0.1 eV, is 0.15 per eV per atom."]}, "run_times": {"this_calculation": ["VASP, PBEsol single point, 3 runs (2 atoms, light settings): from 6 s (2,000 k-points) to 9 s (2,000 k-points, spin-polarised) on 16 vCPUs, summing to 24 s.", "The learned potential PET-OMat, finite-difference Hessian to precondition DFT's relaxation, 2 runs (2 atoms): 12 s each on 4 vCPUs.", "VASP, PBEsol relaxation, 2 runs (2 atoms, 3 steps): 17 s (13×13×13 k-mesh) and 31 s (5,488 k-points) on 16 vCPUs.", "VASP, PBEsol single point with band energies (2 atoms, 13×13×13 k-mesh, bands at 177 k-points): 13 s on 16 vCPUs (AMD EPYC).", "Together these used 24 vCPU-minutes."]}}